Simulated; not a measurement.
{"formula": "BaPb2MnBr8", "space_group": "P2/m", "property": "band gap", "method": {"name": "HSE06, without phonons or spin–orbit coupling, but for the values that name the coupling", "program": "dft", "known_error": "In our tests on 44 magnetic insulators of 3d metals, HSE06 missed the measured gap, mostly an edge of absorption, by 0.7 eV on average, and was usually too wide."}, "notes": ["Whether the gap is direct is judged in the zone of the magnetic cell, which is twice as large as the crystal's primitive cell and folds its bands.", "Excitations within a partly filled d shell can absorb light far below this gap.", "That is with the moments along c, and is only an estimate, since a magnet's band edges may be other states in the two methods.", "The remaining notes are on the crystal's structure and ground state.", "r²SCAN+U+rVV10 can choose the wrong magnetic order, or give one to a crystal that really has none."], "values": {"band_gap_eV": 3.75, "gap_type": "direct", "least_direct_gap_eV": 3.75, "band_gap_with_spin_orbit_eV": 3.12, "sizes_of_the_largest_moments_within_atomic_spheres_μB": {"Mn": 4.57}}, "structure": {"cell": {"a": 6.712, "b": 8.98, "c": 6.945, "beta": 90.67}, "sites": [["Ba", "1a", 0, 0, 0], ["Pb", "2l", 0.5, 0.2679, 0.5], ["Mn", "1b", 0, 0.5, 0], ["Br", "2m", 0.2566, 0, 0.6213], ["Br", "2n", 0.2252, 0.5, 0.6696], ["Br", "4o", 0.2426, 0.2873, 0.1408]], "relaxed_in": "r²SCAN+U+rVV10 (U = 1.7 eV on Mn)", "starting_structure": "a calculated one from the Alexandria database"}, "ground_state": {"method": "r²SCAN+U+rVV10", "program": "dft", "energy_above_hull_meV_per_atom": 83, "band_gap_eV": 3.27, "band_gap_with_spin_orbit_eV": 2.64, "magnetic_order": "antiferromagnetic"}, "notes_on_the_results": {"notes": ["The gap with spin–orbit coupling is HSE06's, less the 0.63 eV that the coupling takes from the gap in r²SCAN+U+rVV10 on this structure."]}, "run_times": {"this_property": ["HSE06 single point with band energies (24 atoms, 8 k-points, bands at 5 k-points, spin-polarised): 53 s on 32 vCPUs (Intel Xeon).", "PBEsol+U single point (24 atoms, 5 k-points, spin-polarised): 13 s on 4 vCPUs (Intel Xeon).", "HSE06 single point (24 atoms, 8 k-points, spin-polarised): 29 s on 32 vCPUs (Intel Xeon).", "Together these used 45 vCPU-minutes."]}}